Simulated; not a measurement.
{"formula": "LaMn12", "space_group": "I-4m2", "property": "relaxed structure and formation energy", "method": {"name": "r²SCAN", "program": "dft", "known_error": "On magnetic metals in our tests, it missed measured formation enthalpies by 0.08 eV per atom and volumes by 2% on average. Its competing phases and elements may have used any of our builds. Put on one zero, their energies agreed within 0.13 meV per atom in nine of ten, but about one magnetic run in fifty ended in another state."}, "notes": ["A learned potential took the relaxation's first steps, and DFT finished it. No distortion of lower symmetry was looked for, except any that an order of spins or orbitals brings, so the crystal may be unstable against one.", "The hull is built from a list of measured and predicted phases of these elements, in the same method. Most of those were relaxed by a learned potential and then loosely by DFT, which in a few left the potential's cell as it was.", "In our tests the cohesive energies of 22 transition metals missed by 0.4 eV per atom on average, and a compound carries its elements' errors in proportion.", "The states at the Fermi level are averaged over about 0.1 eV.", "A label such as Mn1 counts that element's sites, in the structure's order.", "A non-collinear magnetic order, of which none was calculated, may be lower.", "r²SCAN can give a metal moments that are too large, or that the real one lacks, and can choose the wrong order.", "r²SCAN's large moments on Mn made several metals' volumes over 5% too large in our tests."], "caution": "Some of these results are doubtful; see the notes after them.", "values": {"formation_energy_eV_per_atom": 0.007, "energy_above_hull_meV_per_atom": 17, "cohesive_energy_eV_per_atom": 3.28, "band_gap_eV": 0.0, "states_at_fermi_level_per_eV_per_atom": 0.48, "unenhanced_sommerfeld_coefficient_mJ_per_K2_per_mol_of_atoms": 1.13, "density_g_per_cm3": 6.11, "volume_Å3_per_atom": 16.68, "magnetic_order": "antiferromagnetic", "kind_of_order_is_decided_in_this_method": false, "net_moment_μB_per_formula_unit": 0.0, "dimensions_of_bonding": 3, "is_polar": false, "nearest_neighbours_Å": {"Mn–Mn": 2.53, "La–Mn": 3.23}, "neighbours": {"La": "20 Mn at 3.23 to 3.50 Å", "Mn1": "10 Mn at 2.53 to 2.85 Å and 2 La at 3.50 Å [icosahedron]", "Mn2": "10 Mn at 2.53 to 3.08 Å and 2 La at 3.23 and 3.46 Å [distorted icosahedron]", "Mn3": "11 Mn at 2.69 to 2.87 Å and 1 La at 3.28 Å"}, "lowest_mixture_of_other_formulas": [{"formula": "Mn", "share_of_atoms": 0.538}, {"formula": "LaMn5", "space_group": "Amm2", "share_of_atoms": 0.462, "formation_energy_eV_per_atom": -0.022, "structure_is_by_analogy": true}], "energy_above_that_mixture_meV_per_atom": 17}, "structure": {"cell": {"a": 9.234, "c": 5.086}, "sites": [["La", "2a", 0, 0, 0], ["Mn", "8h", 0.2452, 0.7452, 0.25], ["Mn", "8i", 0.2349, 0, 0.5292], ["Mn", "8i", 0.3542, 0, 0.0394]], "relaxed_in": "r²SCAN", "before_relaxation": {"source": "a calculated one from the Open Quantum Materials Database", "space_group": "I4/mmm", "cell": {"a": 8.353, "c": 4.588}, "sites": [["La", "2a", 0, 0, 0], ["Mn", "8f", 0.25, 0.25, 0.25], ["Mn", "8i", 0.3688, 0, 0], ["Mn", "8j", 0.2677, 0.5, 0]]}}, "notes_on_the_results": {"notes": ["The crystal's relaxation began in space group I4/mmm with 13 atoms in the primitive cell, and didn't keep that symmetry.", "The formation energy is relative to double hcp La and antiferromagnetic δ-Mn (lower in r²SCAN than its usual form).", "Another structure of this formula, one built by analogy with a form of NdMn₁₂, in space group Fmm2, lies 31 meV per atom above the crystal.", "The magnetic order is undecided, since the runs disagree on how the lowest states rank.", "Against the structure on which the magnetic orders were first compared, the lowest one's relaxation strains the crystal by up to 1.8% and shifts atoms by up to 0.20 Å."]}, "run_times": {"relaxation_and_ground_state": ["The learned potential PET-OMat, first guess at the structure, which DFT may not use (13 atoms): 11 s on 4 vCPUs (AMD EPYC).", "r²SCAN single point (13 atoms, 81 k-points, spin-polarised): 5.4 min on 4 vCPUs (Intel Xeon).", "r²SCAN single point (13 atoms, 320 k-points, spin-polarised, light settings): 3.2 min on 16 vCPUs (Intel Xeon).", "r²SCAN relaxation, 8 runs (spin-polarised): from 11 s (13 atoms, 160 k-points, 2 steps) to 1.9 min (13 atoms, 160 k-points, 6 steps) on 16 vCPUs (Intel Xeon), summing to 9.0 min.", "r²SCAN single point, 7 runs (13 atoms, spin-polarised, light settings): from 37 s (256 k-points) to 52 s (320 k-points) on 4 vCPUs (Intel Xeon), summing to 5.1 min.", "r²SCAN single point, 55 runs (spin-polarised): from 11 s to 82 s (both of those: 13 atoms, 256 k-points, light settings) on 16 vCPUs, summing to 28 min.", "r²SCAN single point, with its SCF unconverged (13 atoms, 320 k-points, spin-polarised, light settings): 8.1 min on 4 vCPUs (Intel Xeon).", "r²SCAN single point with band energies (26 atoms, 250 k-points, bands at 78 k-points, spin-polarised): 1.9 min on 16 vCPUs (Intel Xeon).", "Together these used 13 vCPU-hours."]}}